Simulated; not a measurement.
{"formula": "BaMg3In3", "space_group": "Pmmn", "property": "electric field gradients and quadrupole couplings", "method": {"name": "r²SCAN", "program": "dft", "known_error": "In our tests on 74 crystals, 83 quadrupole couplings of various elements lay typically 10% from the measured ones, and within 25% four times in five, though small ones can be far off."}, "notes": ["The gradients are for atoms at rest. Vzz is the tensor's principal value of largest size. A coupling is the size of eQVzz/h, for the isotope's tabulated quadrupole moment Q (Stone, IAEA, INDC(NDS)-0833, 2021). A site's number counts its element's sites in the structure's order.", "Spin–orbit coupling is left out, which can move the gradients at and beside In. In our tests it moved some heavy elements' by next to nothing, and Bi's in Bi₂Se₃ by over half."], "caution": "Some of these results are doubtful; see the notes after them.", "values": {"sites": {"Ba": {"Vzz_1e21_V_per_m2": 3.74, "asymmetry": 0.17, "isotope": "137Ba", "quadrupole_coupling_size_MHz": 21.3, "highest_NQR_line_MHz": 10.7}, "Mg1": {"Vzz_1e21_V_per_m2": 0.45, "asymmetry": 0.41, "isotope": "25Mg", "quadrupole_coupling_size_MHz": 2.17, "highest_NQR_line_MHz": 0.631}, "Mg2": {"Vzz_1e21_V_per_m2": -0.31, "asymmetry": 0.25, "isotope": "25Mg", "quadrupole_coupling_size_MHz": 1.47, "highest_NQR_line_MHz": 0.437}, "In1": {"Vzz_1e21_V_per_m2": -3.54, "asymmetry": 0.31, "Vzz_axis": "along a", "isotope": "115In", "quadrupole_coupling_size_MHz": 66.2, "highest_NQR_line_MHz": 10.9}, "In2": {"Vzz_1e21_V_per_m2": 7.54, "asymmetry": 0.38, "Vzz_axis": "at 71° to its shortest bond (to Mg)", "isotope": "115In", "quadrupole_coupling_size_MHz": 141, "highest_NQR_line_MHz": 23.2}}}, "structure": {"origin_choice": 2, "cell": {"a": 4.857, "b": 8.089, "c": 9.75}, "sites": [["Ba", "2a", 0.25, 0.25, 0.2509], ["Mg", "2b", 0.25, 0.75, 0.3496], ["Mg", "4e", 0.25, 0.0597, 0.8856], ["In", "2b", 0.25, 0.75, 0.0442], ["In", "4e", 0.25, 0.0393, 0.585]], "relaxed_in": "r²SCAN", "starting_structure": "a guess, made by putting other elements into another crystal's structure, and relaxing or resizing it with learned potentials"}, "ground_state": {"method": "r²SCAN", "program": "dft", "energy_above_hull_meV_per_atom": 7, "magnetic_order": "none"}, "notes_on_the_results": {"notes": ["At In1, a coarser mesh of k-points changes the gradient by 7%.", "By Löwdin's projections, In1's p orbital along the axis of Vzz holds 1.23 electrons, and the two across it 1.16 each on average; In2's p orbital along the axis of Vzz holds 0.81 electrons, and the two across it 0.90 each on average. These counts move charge from anions to cations, so they compare only between sites with like neighbours, and to about 0.03 electron. In our tests an imbalance of under 0.2 electron followed the gradient poorly.", "At Ba, Mg1 and Mg2, a coarser mesh of k-points may change the gradient by up to a quarter, or by 0.04 × 10²¹ V/m² where it is small."]}, "run_times": {"this_property": ["r²SCAN single point with electric field gradients, 2 runs (14 atoms): 11 s (240 k-points) and 17 s (480 k-points) on 16 vCPUs (AMD EPYC).", "r²SCAN single point (14 atoms, 240 k-points): 16 s on 16 vCPUs (AMD EPYC).", "Together these used 12 vCPU-minutes."]}}